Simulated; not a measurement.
{"material": "amorphous Si₀.₆Ta₀.₄O₁.₈₉N₀.₂₁ on GaN", "family": "amorphous insulators on GaN and silicon carbide", "design": {"channel": "GaN", "host": "Si", "guest": "Ta", "share": 0.4, "nitrogen": 0.1}, "what": "one periodic stack of amorphous Si₀.₆Ta₀.₄O₁.₈₉N₀.₂₁ and GaN(0001), with two interfaces", "formula": "Ga120Ta15H18N129O77Si22", "method": "Quenched from the melt with the learned potential PET-MAD, and partly relaxed in r²SCAN with the channel's inner planes held. The barriers use this stack's line-up, HSE06 edges for the channel, and dielectric-dependent PBE0 edges for the vibrating glass. The channel is two mirrored halves, whose backs are capped with hydrogen and face each other across a gap.", "check_against_measurements": {"summary": "Barriers for holes were compared with 18 photoemission values from three groups, mostly of simple oxides on GaN. A change of insulator within one group's values was 0.63 eV off, against 1.03 eV for predicting no change, but among the metal oxides alone it was hardly better than predicting no change. Barriers for electrons failed the same check (1.6 eV off, no better than no change), and oxynitrides, the interface's own dipole and the other properties are unchecked.", "properties": {"barrier for holes": {"bar": "missed, with an error in a change of 0.63 eV, where 0.5 was allowed and predicting no change gives 1.03", "least_change_taken_as_resolved": "0.65 eV"}}, "failed": {"barrier for electrons": "an error in a change of 1.63 eV, against a bar of 0.50 and 1.60 for predicting no change"}}, "known_limit": "Against 12 measured cases on GaN and SiC, ten of this method's conduction edges were within about 0.8 eV, as often high as low. MgO's was about 3 eV too low, and that of an oxide of Al and Ti 1.5 eV too high. So a change in the barrier for electrons between insulators was no better than predicting none.", "caveats": ["By our own rule, a cell is partly crystallised if its cations' strongest Bragg peak is over half a perfect crystal's. Glassy ones have 0.15 to 0.4 of it, and some lie between.", "The hybrid's gaps of these glasses can miss those of real films by about 2 eV either way. Silica's is 9.9 eV against a measured 8.9 (Afanas'ev and Stesmans, 2000), and MgO's barriers on GaN are 2.3 eV for holes and 0.1 for electrons, against a measured 1.2 and 2.8 (Supardan and colleagues, 2019)."], "against_photoemission": "This very pair wasn't compared. In the check's SiO₂ on GaN, the barrier for holes is within 0.1 eV of the median of 2 series of measurements (whose values span 1.2 eV). Nitrogen moves the valence edge, and this design may miss by another amount.", "quench_ps": 13.8, "partly_crystallised": false, "strongest_bragg_peak_of_the_cations": 0.277, "barriers_ev": {"electrons": 1.943, "holes": 1.2}, "r2scan_gap_at_one_k_point_ev": 2.339, "largest_force_left_ev_angstrom": 0.068, "structure_from_learned_potential": {"lattice_angstrom": [[9.567, 5.524, 0.0], [-9.567, 5.524, 0.0], [0.0, 0.0, 46.141]], "sites_fractional": [["Ga", 0.0074, 0.5016, 0.6086], ["Ga", 0.1643, 0.8314, 0.6123], ["Ga", 0.0009, 0.9931, 0.6059], ["Ga", 0.1665, 0.3356, 0.6058], ["Ga", 0.3345, 0.67, 0.607], ["Ga", 0.3302, 0.1712, 0.609], ["Ga", 0.5064, 0.5033, 0.6106], ["Ga", 0.6668, 0.832, 0.6059], ["Ga", 0.5011, 0.9968, 0.6082], ["Ga", 0.6642, 0.326, 0.6085], ["Ga", 0.8342, 0.6683, 0.6067], ["Ga", 0.8339, 0.1721, 0.606], ["N", 0.1693, 0.6721, 0.594], ["N", 0.332, 0.0015, 0.5972], ["N", 0.1639, 0.1673, 0.5932], ["N", 0.3376, 0.5009, 0.5956], ["N", 0.5028, 0.8343, 0.5925], ["N", 0.5017, 0.3352, 0.5948], ["N", 0.6654, 0.6659, 0.5929], ["N", 0.8348, 0.0014, 0.5954], ["N", 0.6632, 0.1641, 0.5928], ["N", 0.8339, 0.4966, 0.5968], ["N", 0.0032, 0.8297, 0.5931], ["N", 0.0027, 0.3363, 0.5924], ["Ga", 0.167, 0.6683, 0.5521], ["Ga", 0.3324, 0.9996, 0.5533], ["Ga", 0.1669, 0.167, 0.5513], ["Ga", 0.335, 0.5007, 0.5523], ["Ga", 0.5002, 0.8338, 0.5511], ["Ga", 0.5001, 0.3338, 0.5525], ["Ga", 0.6658, 0.6658, 0.5513], ["Ga", 0.8335, 0.0003, 0.5518], ["Ga", 0.6654, 0.1663, 0.5513], ["Ga", 0.8334, 0.4989, 0.5527], ["Ga", 0.0015, 0.8325, 0.5515], ["Ga", 0.0007, 0.3344, 0.551], ["N", 0.0, 0.5, 0.5379], ["N", 0.1667, 0.8333, 0.5379], ["N", 0.0, 0.0, 0.5379], ["N", 0.1667, 0.3333, 0.5379], ["N", 0.3333, 0.6667, 0.5379], ["N", 0.3333, 0.1667, 0.5379], ["N", 0.5, 0.5, 0.5379], ["N", 0.6667, 0.8333, 0.5379], ["N", 0.5, 0.0, 0.5379], ["N", 0.6667, 0.3333, 0.5379], ["N", 0.8333, 0.6667, 0.5379], ["N", 0.8333, 0.1667, 0.5379], ["Ga", 0.0, 0.5, 0.4955], ["Ga", 0.1667, 0.8333, 0.4955], ["Ga", 0.0, 0.0, 0.4955], ["Ga", 0.1667, 0.3333, 0.4955], ["Ga", 0.3333, 0.6667, 0.4955], ["Ga", 0.3333, 0.1667, 0.4955], ["Ga", 0.5, 0.5, 0.4955], ["Ga", 0.6667, 0.8333, 0.4955], ["Ga", 0.5, 0.0, 0.4955], ["Ga", 0.6667, 0.3333, 0.4955], ["Ga", 0.8333, 0.6667, 0.4955], ["Ga", 0.8333, 0.1667, 0.4955], ["N", 0.1667, 0.6667, 0.4816], ["N", 0.3333, 1.0, 0.4816], ["N", 0.1667, 0.1667, 0.4816], ["N", 0.3333, 0.5, 0.4816], ["N", 0.5, 0.8333, 0.4816], ["N", 0.5, 0.3333, 0.4816], ["N", 0.6667, 0.6667, 0.4816], ["N", 0.8333, 1.0, 0.4816], ["N", 0.6667, 0.1667, 0.4816], ["N", 0.8333, 0.5, 0.4816], ["N", 0.0, 0.8333, 0.4816], ["N", 1.0, 0.3333, 0.4816], ["Ga", 0.1667, 0.6667, 0.4392], ["Ga", 0.3333, 1.0, 0.4392], ["Ga", 0.1667, 0.1667, 0.4392], ["Ga", 0.3333, 0.5, 0.4392], ["Ga", 0.5, 0.8333, 0.4392], ["Ga", 0.5, 0.3333, 0.4392], ["Ga", 0.6667, 0.6667, 0.4392], ["Ga", 0.8333, 1.0, 0.4392], ["Ga", 0.6667, 0.1667, 0.4392], ["Ga", 0.8333, 0.5, 0.4392], ["Ga", 0.0, 0.8333, 0.4392], ["Ga", 1.0, 0.3333, 0.4392], ["N", 0.0, 0.5, 0.4253], ["N", 0.1667, 0.8333, 0.4253], ["N", 0.0, 0.0, 0.4253], ["N", 0.1667, 0.3333, 0.4253], ["N", 0.3333, 0.6667, 0.4253], ["N", 0.3333, 0.1667, 0.4253], ["N", 0.5, 0.5, 0.4253], ["N", 0.6667, 0.8333, 0.4253], ["N", 0.5, 0.0, 0.4253], ["N", 0.6667, 0.3333, 0.4253], ["N", 0.8333, 0.6667, 0.4253], ["N", 0.8333, 0.1667, 0.4253], ["Ga", 0.0, 0.5, 0.3829], ["Ga", 0.1667, 0.8333, 0.3829], ["Ga", 0.0, 0.0, 0.3829], ["Ga", 0.1667, 0.3333, 0.3829], ["Ga", 0.3333, 0.6667, 0.3829], ["Ga", 0.3333, 0.1667, 0.3829], ["Ga", 0.5, 0.5, 0.3829], ["Ga", 0.6667, 0.8333, 0.3829], ["Ga", 0.5, 0.0, 0.3829], ["Ga", 0.6667, 0.3333, 0.3829], ["Ga", 0.8333, 0.6667, 0.3829], ["Ga", 0.8333, 0.1667, 0.3829], ["N", 0.1667, 0.6667, 0.3691], ["N", 0.3333, 1.0, 0.3691], ["N", 0.1667, 0.1667, 0.3691], ["N", 0.3333, 0.5, 0.3691], ["N", 0.5, 0.8333, 0.3691], ["N", 0.5, 0.3333, 0.3691], ["N", 0.6667, 0.6667, 0.3691], ["N", 0.8333, 1.0, 0.3691], ["N", 0.6667, 0.1667, 0.3691], ["N", 0.8333, 0.5, 0.3691], ["N", 0.0, 0.8333, 0.3691], ["N", 1.0, 0.3333, 0.3691], ["H", 0.3333, 1.0, 0.347], ["H", 0.1667, 0.1667, 0.347], ["H", 0.3333, 0.5, 0.347], ["H", 0.5, 0.8333, 0.347], ["H", 0.6667, 0.6667, 0.347], ["H", 0.6667, 0.1667, 0.347], ["H", 0.8333, 0.5, 0.347], ["H", 0.0, 0.8333, 0.347], ["H", 1.0, 0.3333, 0.347], ["Ga", 0.0011, 0.5005, 0.9994], ["Ga", 0.1656, 0.8394, 0.0029], ["Ga", 0.9997, 0.0069, 0.0041], ["Ga", 0.1767, 0.3428, 0.9986], ["Ga", 0.3379, 0.6747, 0.0017], ["Ga", 0.336, 0.165, 0.998], ["Ga", 0.5008, 0.5045, 0.9985], ["Ga", 0.667, 0.8381, 0.0019], ["Ga", 0.5043, 0.0066, 0.9999], ["Ga", 0.6735, 0.3483, 0.9969], ["Ga", 0.8361, 0.6724, 0.0014], ["Ga", 0.8389, 0.1728, 0.9995], ["N", 0.1665, 0.6697, 0.0132], ["N", 0.3362, 0.0025, 0.0149], ["N", 0.1721, 0.1724, 0.0127], ["N", 0.3382, 0.5073, 0.0147], ["N", 0.5026, 0.841, 0.015], ["N", 0.5015, 0.3369, 0.0119], ["N", 0.6674, 0.6692, 0.0135], ["N", 0.8338, 0.0064, 0.0157], ["N", 0.6739, 0.1791, 0.0119], ["N", 0.8393, 0.5075, 0.014], ["N", 0.9976, 0.8389, 0.0164], ["N", 0.0058, 0.3363, 0.0137], ["Ga", 0.1662, 0.6663, 0.0561], ["Ga", 0.3344, 0.0011, 0.0565], ["Ga", 0.1688, 0.1686, 0.0558], ["Ga", 0.3341, 0.5005, 0.0563], ["Ga", 0.5002, 0.8347, 0.0567], ["Ga", 0.5006, 0.3339, 0.0549], ["Ga", 0.6663, 0.6663, 0.0561], ["Ga", 0.8331, 0.0011, 0.0572], ["Ga", 0.6682, 0.1692, 0.0552], ["Ga", 0.8339, 0.5002, 0.0561], ["Ga", 0.9992, 0.8334, 0.0576], ["Ga", 0.001, 0.3334, 0.0558], ["N", 0.0, 0.5, 0.0702], ["N", 0.1667, 0.8333, 0.0702], ["N", 0.0, 0.0, 0.0702], ["N", 0.1667, 0.3333, 0.0702], ["N", 0.3333, 0.6667, 0.0702], ["N", 0.3333, 0.1667, 0.0702], ["N", 0.5, 0.5, 0.0702], ["N", 0.6667, 0.8333, 0.0702], ["N", 0.5, 0.0, 0.0702], ["N", 0.6667, 0.3333, 0.0702], ["N", 0.8333, 0.6667, 0.0702], ["N", 0.8333, 0.1667, 0.0702], ["Ga", 0.0, 0.5, 0.1126], ["Ga", 0.1667, 0.8333, 0.1126], ["Ga", 0.0, 0.0, 0.1126], ["Ga", 0.1667, 0.3333, 0.1126], ["Ga", 0.3333, 0.6667, 0.1126], ["Ga", 0.3333, 0.1667, 0.1126], ["Ga", 0.5, 0.5, 0.1126], ["Ga", 0.6667, 0.8333, 0.1126], ["Ga", 0.5, 0.0, 0.1126], ["Ga", 0.6667, 0.3333, 0.1126], ["Ga", 0.8333, 0.6667, 0.1126], ["Ga", 0.8333, 0.1667, 0.1126], ["N", 0.1667, 0.6667, 0.1264], ["N", 0.3333, 1.0, 0.1264], ["N", 0.1667, 0.1667, 0.1264], ["N", 0.3333, 0.5, 0.1264], ["N", 0.5, 0.8333, 0.1264], ["N", 0.5, 0.3333, 0.1264], ["N", 0.6667, 0.6667, 0.1264], ["N", 0.8333, 1.0, 0.1264], ["N", 0.6667, 0.1667, 0.1264], ["N", 0.8333, 0.5, 0.1264], ["N", 0.0, 0.8333, 0.1264], ["N", 1.0, 0.3333, 0.1264], ["Ga", 0.1667, 0.6667, 0.1689], ["Ga", 0.3333, 1.0, 0.1689], ["Ga", 0.1667, 0.1667, 0.1689], ["Ga", 0.3333, 0.5, 0.1689], ["Ga", 0.5, 0.8333, 0.1689], ["Ga", 0.5, 0.3333, 0.1689], ["Ga", 0.6667, 0.6667, 0.1689], ["Ga", 0.8333, 1.0, 0.1689], ["Ga", 0.6667, 0.1667, 0.1689], ["Ga", 0.8333, 0.5, 0.1689], ["Ga", 0.0, 0.8333, 0.1689], ["Ga", 1.0, 0.3333, 0.1689], ["N", 0.0, 0.5, 0.1827], ["N", 0.1667, 0.8333, 0.1827], ["N", 0.0, 0.0, 0.1827], ["N", 0.1667, 0.3333, 0.1827], ["N", 0.3333, 0.6667, 0.1827], ["N", 0.3333, 0.1667, 0.1827], ["N", 0.5, 0.5, 0.1827], ["N", 0.6667, 0.8333, 0.1827], ["N", 0.5, 0.0, 0.1827], ["N", 0.6667, 0.3333, 0.1827], ["N", 0.8333, 0.6667, 0.1827], ["N", 0.8333, 0.1667, 0.1827], ["Ga", 0.0, 0.5, 0.2252], ["Ga", 0.1667, 0.8333, 0.2252], ["Ga", 0.0, 0.0, 0.2252], ["Ga", 0.1667, 0.3333, 0.2252], ["Ga", 0.3333, 0.6667, 0.2252], ["Ga", 0.3333, 0.1667, 0.2252], ["Ga", 0.5, 0.5, 0.2252], ["Ga", 0.6667, 0.8333, 0.2252], ["Ga", 0.5, 0.0, 0.2252], ["Ga", 0.6667, 0.3333, 0.2252], ["Ga", 0.8333, 0.6667, 0.2252], ["Ga", 0.8333, 0.1667, 0.2252], ["N", 0.1667, 0.6667, 0.239], ["N", 0.3333, 1.0, 0.239], ["N", 0.1667, 0.1667, 0.239], ["N", 0.3333, 0.5, 0.239], ["N", 0.5, 0.8333, 0.239], ["N", 0.5, 0.3333, 0.239], ["N", 0.6667, 0.6667, 0.239], ["N", 0.8333, 1.0, 0.239], ["N", 0.6667, 0.1667, 0.239], ["N", 0.8333, 0.5, 0.239], ["N", 0.0, 0.8333, 0.239], ["N", 1.0, 0.3333, 0.239], ["H", 0.3333, 1.0, 0.2611], ["H", 0.1667, 0.1667, 0.2611], ["H", 0.3333, 0.5, 0.2611], ["H", 0.5, 0.8333, 0.2611], ["H", 0.6667, 0.6667, 0.2611], ["H", 0.6667, 0.1667, 0.2611], ["H", 0.8333, 0.5, 0.2611], ["H", 0.0, 0.8333, 0.2611], ["H", 1.0, 0.3333, 0.2611], ["O", 0.4928, 0.1642, 0.915], ["O", 0.2294, 0.7643, 0.82], ["O", 0.686, 0.096, 0.8184], ["Ta", 0.5179, 0.8441, 0.7404], ["Si", 0.866, 0.1866, 0.8201], ["Ta", 0.6545, 0.8864, 0.8069], ["O", 0.5442, 0.2721, 0.7919], ["O", 0.8072, 0.812, 0.8036], ["Si", 0.1134, 0.4445, 0.668], ["O", 0.2331, 0.8834, 0.772], ["O", 0.0962, 0.5457, 0.7705], ["O", 0.93, 0.2984, 0.7953], ["Si", 0.6926, 0.6872, 0.6619], ["Si", 0.2424, 0.0287, 0.8395], ["N", 0.0887, 0.9383, 0.8234], ["O", 0.7199, 0.6569, 0.9133], ["O", 0.137, 0.3287, 0.648], ["Ta", 0.606, 0.2215, 0.8234], ["O", 0.6791, 0.5883, 0.7759], ["O", 0.3378, 0.1375, 0.9591], ["O", 0.5417, 0.2212, 0.8608], ["O", 0.4241, 0.459, 0.8383], ["O", 0.1451, 0.9034, 0.7079], ["N", 0.5553, 0.5201, 0.6526], ["Si", 0.3899, 0.567, 0.822], ["O", 0.5927, 0.2643, 0.7315], ["O", 0.7924, 0.9511, 0.9138], ["Si", 0.8196, 0.9959, 0.9482], ["Si", 0.5837, 0.1297, 0.6678], ["Si", 0.8587, 0.2098, 0.6744], ["O", 0.8267, 0.7147, 0.6438], ["O", 0.9138, 0.1003, 0.6727], ["O", 0.8685, 0.0424, 0.8139], ["Ta", 0.7931, 0.5499, 0.9282], ["N", 0.2037, 0.3802, 0.9582], ["O", 0.6825, 0.8765, 0.9634], ["Si", 0.3337, 0.33, 0.8602], ["Ta", 0.9266, 0.9193, 0.8382], ["Si", 0.33, 0.8882, 0.7993], ["N", 0.4867, 0.7873, 0.6972], ["O", 0.6967, 0.4092, 0.8996], ["O", 0.9838, 0.2408, 0.9061], ["Ta", 0.9441, 0.4879, 0.797], ["O", 0.1851, 0.3774, 0.7463], ["Si", 0.834, 0.6808, 0.7155], ["O", 0.3948, 0.3483, 0.7044], ["O", 0.1777, 0.7045, 0.8755], ["N", 0.3408, 0.659, 0.7421], ["O", 0.5068, 0.6864, 0.9051], ["O", 0.4909, 0.5306, 0.9591], ["N", 0.3118, 0.2229, 0.6484], ["O", 0.1316, 0.8663, 0.9656], ["O", 0.7092, 0.1571, 0.6901], ["Ta", 0.1095, 0.1499, 0.6664], ["O", 0.3207, 0.619, 0.8462], ["O", 0.5093, 0.0307, 0.9611], ["O", 0.797, 0.4225, 0.7693], ["Si", 0.026, 0.2201, 0.874], ["O", 0.7425, 0.7324, 0.6953], ["O", 0.2895, 0.5068, 0.7942], ["O", 0.4581, 0.1263, 0.6882], ["O", 0.8414, 0.7769, 0.8669], ["O", 0.325, 0.109, 0.737], ["Ta", 0.062, 0.3804, 0.9364], ["O", 0.0434, 0.9917, 0.6446], ["Si", 0.2266, 0.5222, 0.7636], ["Ta", 0.1496, 0.8227, 0.9006], ["Ta", 0.1282, 0.9341, 0.7475], ["Si", 0.1094, 0.7744, 0.6849], ["O", 0.8647, 0.7102, 0.9606], ["O", 0.6758, 0.8656, 0.8526], ["O", 0.8317, 0.2426, 0.6416], ["O", 0.1998, 0.7083, 0.698], ["O", 0.1236, 0.0928, 0.7604], ["O", 0.4295, 0.3441, 0.8883], ["Ta", 0.6962, 0.7909, 0.8898], ["Ta", 0.3767, 0.5753, 0.9369], ["O", 0.033, 0.8942, 0.9164], ["O", 0.3601, 0.6935, 0.9617], ["O", 0.3744, 0.0272, 0.8203], ["O", 0.9458, 0.6725, 0.6936], ["O", 0.1513, 0.8205, 0.6519], ["O", 0.4709, 0.8814, 0.7923], ["Si", 0.1905, 0.6467, 0.8445], ["O", 0.0468, 0.5202, 0.8333], ["O", 0.4269, 0.3684, 0.7595], ["O", 0.8697, 0.1556, 0.9589], ["O", 0.6446, 0.8046, 0.649], ["O", 0.9987, 0.0662, 0.8665], ["O", 0.1432, 0.1513, 0.7049], ["O", 0.9817, 0.3509, 0.6892], ["O", 0.2016, 0.5234, 0.9144], ["Si", 0.3136, 0.6619, 0.705], ["O", 0.9294, 0.6571, 0.798], ["O", 0.0775, 0.5304, 0.6456], ["O", 0.9794, 0.4595, 0.96], ["O", 0.2264, 0.9654, 0.872], ["O", 0.7753, 0.3749, 0.8259], ["O", 0.6037, 0.2698, 0.6491], ["Si", 0.4642, 0.115, 0.7245], ["O", 0.5347, 0.6952, 0.8101], ["Ta", 0.4716, 0.3337, 0.6703], ["Si", 0.5078, 0.8255, 0.6611], ["Si", 0.4081, 0.0617, 0.9416], ["O", 0.9252, 0.2437, 0.8519], ["O", 0.3729, 0.7022, 0.6454], ["Si", 0.8365, 0.7119, 0.7811], ["O", 0.7046, 0.4286, 0.96], ["O", 0.6782, 0.8951, 0.7657], ["O", 0.296, 0.1929, 0.8416], ["O", 0.1924, 0.3288, 0.8696], ["O", 0.2503, 0.5124, 0.6886], ["O", 0.7133, 0.5245, 0.7231], ["O", 0.3034, 0.91, 0.9243], ["Si", 0.5401, 0.2869, 0.8922], ["Si", 0.0004, 0.8606, 0.9503], ["N", 0.4835, 0.9844, 0.7361], ["Ta", 0.2643, 0.2628, 0.7389], ["Ta", 0.6269, 0.4117, 0.7578], ["O", 0.9591, 0.9799, 0.9613], ["N", 0.9205, 0.7814, 0.7473], ["O", 0.9807, 0.6409, 0.9155], ["N", 0.5365, 0.9843, 0.6484]]}, "structure_after_r2scan": {"lattice_angstrom": [[9.567, 5.524, 0.0], [-9.567, 5.524, 0.0], [0.0, 0.0, 46.141]], "sites_fractional": [["Ga", 0.0047, 0.4993, 0.6087], ["Ga", 0.1611, 0.8281, 0.6123], ["Ga", 0.9985, 0.9912, 0.6061], ["Ga", 0.1636, 0.3327, 0.6061], ["Ga", 0.3317, 0.6673, 0.6073], ["Ga", 0.3278, 0.1694, 0.6095], ["Ga", 0.5041, 0.5009, 0.6109], ["Ga", 0.6639, 0.8294, 0.6065], ["Ga", 0.4987, 0.9933, 0.6082], ["Ga", 0.6613, 0.3229, 0.6089], ["Ga", 0.8316, 0.6661, 0.6069], ["Ga", 0.8313, 0.1703, 0.6061], ["N", 0.167, 0.6697, 0.594], ["N", 0.3294, 0.9991, 0.5974], ["N", 0.1618, 0.1651, 0.5933], ["N", 0.3348, 0.4982, 0.5957], ["N", 0.5005, 0.8313, 0.5926], ["N", 0.4996, 0.3331, 0.5951], ["N", 0.6631, 0.6643, 0.593], ["N", 0.8321, 0.9993, 0.5956], ["N", 0.6606, 0.1617, 0.5929], ["N", 0.8311, 0.4942, 0.5969], ["N", 0.0008, 0.8278, 0.5932], ["N", 0.0005, 0.3341, 0.5925], ["Ga", 0.1668, 0.6682, 0.5522], ["Ga", 0.3319, 0.9994, 0.5535], ["Ga", 0.1667, 0.1669, 0.5514], ["Ga", 0.3346, 0.5003, 0.5525], ["Ga", 0.5001, 0.8335, 0.5512], ["Ga", 0.5, 0.3337, 0.5526], ["Ga", 0.6655, 0.6657, 0.5514], ["Ga", 0.8331, 1.0, 0.552], ["Ga", 0.665, 0.1661, 0.5514], ["Ga", 0.833, 0.4986, 0.5528], ["Ga", 0.0012, 0.8322, 0.5516], ["Ga", 0.0005, 0.3342, 0.551], ["N", 0.0, 0.5, 0.5379], ["N", 0.1667, 0.8333, 0.5379], ["N", 0.0, 0.0, 0.5379], ["N", 0.1667, 0.3333, 0.5379], ["N", 0.3333, 0.6667, 0.5379], ["N", 0.3333, 0.1667, 0.5379], ["N", 0.5, 0.5, 0.5379], ["N", 0.6667, 0.8333, 0.5379], ["N", 0.5, 0.0, 0.5379], ["N", 0.6667, 0.3333, 0.5379], ["N", 0.8333, 0.6667, 0.5379], ["N", 0.8333, 0.1667, 0.5379], ["Ga", 0.0, 0.5, 0.4955], ["Ga", 0.1667, 0.8333, 0.4955], ["Ga", 0.0, 0.0, 0.4955], ["Ga", 0.1667, 0.3333, 0.4955], ["Ga", 0.3333, 0.6667, 0.4955], ["Ga", 0.3333, 0.1667, 0.4955], ["Ga", 0.5, 0.5, 0.4955], ["Ga", 0.6667, 0.8333, 0.4955], ["Ga", 0.5, 0.0, 0.4955], ["Ga", 0.6667, 0.3333, 0.4955], ["Ga", 0.8333, 0.6667, 0.4955], ["Ga", 0.8333, 0.1667, 0.4955], ["N", 0.1667, 0.6667, 0.4816], ["N", 0.3333, 1.0, 0.4816], ["N", 0.1667, 0.1667, 0.4816], ["N", 0.3333, 0.5, 0.4816], ["N", 0.5, 0.8333, 0.4816], ["N", 0.5, 0.3333, 0.4816], ["N", 0.6667, 0.6667, 0.4816], ["N", 0.8333, 1.0, 0.4816], ["N", 0.6667, 0.1667, 0.4816], ["N", 0.8333, 0.5, 0.4816], ["N", 0.0, 0.8333, 0.4816], ["N", 1.0, 0.3333, 0.4816], ["Ga", 0.1667, 0.6667, 0.4392], ["Ga", 0.3333, 1.0, 0.4392], ["Ga", 0.1667, 0.1667, 0.4392], ["Ga", 0.3333, 0.5, 0.4392], ["Ga", 0.5, 0.8333, 0.4392], ["Ga", 0.5, 0.3333, 0.4392], ["Ga", 0.6667, 0.6667, 0.4392], ["Ga", 0.8333, 1.0, 0.4392], ["Ga", 0.6667, 0.1667, 0.4392], ["Ga", 0.8333, 0.5, 0.4392], ["Ga", 0.0, 0.8333, 0.4392], ["Ga", 1.0, 0.3333, 0.4392], ["N", 0.0, 0.5, 0.4253], ["N", 0.1667, 0.8333, 0.4253], ["N", 0.0, 0.0, 0.4253], ["N", 0.1667, 0.3333, 0.4253], ["N", 0.3333, 0.6667, 0.4253], ["N", 0.3333, 0.1667, 0.4253], ["N", 0.5, 0.5, 0.4253], ["N", 0.6667, 0.8333, 0.4253], ["N", 0.5, 0.0, 0.4253], ["N", 0.6667, 0.3333, 0.4253], ["N", 0.8333, 0.6667, 0.4253], ["N", 0.8333, 0.1667, 0.4253], ["Ga", 0.0, 0.5, 0.3829], ["Ga", 0.1667, 0.8333, 0.3829], ["Ga", 0.0, 0.0, 0.3829], ["Ga", 0.1667, 0.3333, 0.3829], ["Ga", 0.3333, 0.6667, 0.3829], ["Ga", 0.3333, 0.1667, 0.3829], ["Ga", 0.5, 0.5, 0.3829], ["Ga", 0.6667, 0.8333, 0.3829], ["Ga", 0.5, 0.0, 0.3829], ["Ga", 0.6667, 0.3333, 0.3829], ["Ga", 0.8333, 0.6667, 0.3829], ["Ga", 0.8333, 0.1667, 0.3829], ["N", 0.1667, 0.6667, 0.3691], ["N", 0.3333, 1.0, 0.3691], ["N", 0.1667, 0.1667, 0.3691], ["N", 0.3333, 0.5, 0.3691], ["N", 0.5, 0.8333, 0.3691], ["N", 0.5, 0.3333, 0.3691], ["N", 0.6667, 0.6667, 0.3691], ["N", 0.8333, 1.0, 0.3691], ["N", 0.6667, 0.1667, 0.3691], ["N", 0.8333, 0.5, 0.3691], ["N", 0.0, 0.8333, 0.3691], ["N", 1.0, 0.3333, 0.3691], ["H", 0.3333, 1.0, 0.347], ["H", 0.1667, 0.1667, 0.347], ["H", 0.3333, 0.5, 0.347], ["H", 0.5, 0.8333, 0.347], ["H", 0.6667, 0.6667, 0.347], ["H", 0.6667, 0.1667, 0.347], ["H", 0.8333, 0.5, 0.347], ["H", 0.0, 0.8333, 0.347], ["H", 1.0, 0.3333, 0.347], ["Ga", 0.0003, 0.4967, 0.9991], ["Ga", 0.1652, 0.8363, 0.0027], ["Ga", 0.9993, 0.0029, 0.0036], ["Ga", 0.1757, 0.3393, 0.9986], ["Ga", 0.3376, 0.6718, 0.0013], ["Ga", 0.3355, 0.1619, 0.9975], ["Ga", 0.5, 0.5013, 0.9984], ["Ga", 0.6665, 0.8354, 0.0019], ["Ga", 0.5031, 0.0037, 0.9998], ["Ga", 0.6724, 0.3442, 0.997], ["Ga", 0.8353, 0.669, 0.0013], ["Ga", 0.8385, 0.169, 0.9992], ["N", 0.166, 0.6665, 0.0129], ["N", 0.3355, 0.0, 0.0148], ["N", 0.1715, 0.1688, 0.0124], ["N", 0.3376, 0.5048, 0.0145], ["N", 0.502, 0.8382, 0.0148], ["N", 0.5007, 0.3338, 0.0118], ["N", 0.6669, 0.6666, 0.0134], ["N", 0.8343, 0.0038, 0.0155], ["N", 0.6735, 0.1757, 0.0118], ["N", 0.8387, 0.5043, 0.0138], ["N", 0.997, 0.8359, 0.0162], ["N", 0.0049, 0.3329, 0.0136], ["Ga", 0.1662, 0.6659, 0.0559], ["Ga", 0.3342, 0.0008, 0.0564], ["Ga", 0.1687, 0.1681, 0.0557], ["Ga", 0.334, 0.5003, 0.0562], ["Ga", 0.4999, 0.8344, 0.0566], ["Ga", 0.5002, 0.3333, 0.0549], ["Ga", 0.6662, 0.666, 0.056], ["Ga", 0.8332, 0.001, 0.0571], ["Ga", 0.6681, 0.1687, 0.0551], ["Ga", 0.8339, 0.5, 0.056], ["Ga", 0.9991, 0.8332, 0.0575], ["Ga", 0.0008, 0.333, 0.0558], ["N", 0.0, 0.5, 0.0702], ["N", 0.1667, 0.8333, 0.0702], ["N", 0.0, 0.0, 0.0702], ["N", 0.1667, 0.3333, 0.0702], ["N", 0.3333, 0.6667, 0.0702], ["N", 0.3333, 0.1667, 0.0702], ["N", 0.5, 0.5, 0.0702], ["N", 0.6667, 0.8333, 0.0702], ["N", 0.5, 0.0, 0.0702], ["N", 0.6667, 0.3333, 0.0702], ["N", 0.8333, 0.6667, 0.0702], ["N", 0.8333, 0.1667, 0.0702], ["Ga", 0.0, 0.5, 0.1126], ["Ga", 0.1667, 0.8333, 0.1126], ["Ga", 0.0, 0.0, 0.1126], ["Ga", 0.1667, 0.3333, 0.1126], ["Ga", 0.3333, 0.6667, 0.1126], ["Ga", 0.3333, 0.1667, 0.1126], ["Ga", 0.5, 0.5, 0.1126], ["Ga", 0.6667, 0.8333, 0.1126], ["Ga", 0.5, 0.0, 0.1126], ["Ga", 0.6667, 0.3333, 0.1126], ["Ga", 0.8333, 0.6667, 0.1126], ["Ga", 0.8333, 0.1667, 0.1126], ["N", 0.1667, 0.6667, 0.1264], ["N", 0.3333, 1.0, 0.1264], ["N", 0.1667, 0.1667, 0.1264], ["N", 0.3333, 0.5, 0.1264], ["N", 0.5, 0.8333, 0.1264], ["N", 0.5, 0.3333, 0.1264], ["N", 0.6667, 0.6667, 0.1264], ["N", 0.8333, 1.0, 0.1264], ["N", 0.6667, 0.1667, 0.1264], ["N", 0.8333, 0.5, 0.1264], ["N", 0.0, 0.8333, 0.1264], ["N", 1.0, 0.3333, 0.1264], ["Ga", 0.1667, 0.6667, 0.1689], ["Ga", 0.3333, 1.0, 0.1689], ["Ga", 0.1667, 0.1667, 0.1689], ["Ga", 0.3333, 0.5, 0.1689], ["Ga", 0.5, 0.8333, 0.1689], ["Ga", 0.5, 0.3333, 0.1689], ["Ga", 0.6667, 0.6667, 0.1689], ["Ga", 0.8333, 1.0, 0.1689], ["Ga", 0.6667, 0.1667, 0.1689], ["Ga", 0.8333, 0.5, 0.1689], ["Ga", 0.0, 0.8333, 0.1689], ["Ga", 1.0, 0.3333, 0.1689], ["N", 0.0, 0.5, 0.1827], ["N", 0.1667, 0.8333, 0.1827], ["N", 0.0, 0.0, 0.1827], ["N", 0.1667, 0.3333, 0.1827], ["N", 0.3333, 0.6667, 0.1827], ["N", 0.3333, 0.1667, 0.1827], ["N", 0.5, 0.5, 0.1827], ["N", 0.6667, 0.8333, 0.1827], ["N", 0.5, 0.0, 0.1827], ["N", 0.6667, 0.3333, 0.1827], ["N", 0.8333, 0.6667, 0.1827], ["N", 0.8333, 0.1667, 0.1827], ["Ga", 0.0, 0.5, 0.2252], ["Ga", 0.1667, 0.8333, 0.2252], ["Ga", 0.0, 0.0, 0.2252], ["Ga", 0.1667, 0.3333, 0.2252], ["Ga", 0.3333, 0.6667, 0.2252], ["Ga", 0.3333, 0.1667, 0.2252], ["Ga", 0.5, 0.5, 0.2252], ["Ga", 0.6667, 0.8333, 0.2252], ["Ga", 0.5, 0.0, 0.2252], ["Ga", 0.6667, 0.3333, 0.2252], ["Ga", 0.8333, 0.6667, 0.2252], ["Ga", 0.8333, 0.1667, 0.2252], ["N", 0.1667, 0.6667, 0.239], ["N", 0.3333, 1.0, 0.239], ["N", 0.1667, 0.1667, 0.239], ["N", 0.3333, 0.5, 0.239], ["N", 0.5, 0.8333, 0.239], ["N", 0.5, 0.3333, 0.239], ["N", 0.6667, 0.6667, 0.239], ["N", 0.8333, 1.0, 0.239], ["N", 0.6667, 0.1667, 0.239], ["N", 0.8333, 0.5, 0.239], ["N", 0.0, 0.8333, 0.239], ["N", 1.0, 0.3333, 0.239], ["H", 0.3333, 1.0, 0.2611], ["H", 0.1667, 0.1667, 0.2611], ["H", 0.3333, 0.5, 0.2611], ["H", 0.5, 0.8333, 0.2611], ["H", 0.6667, 0.6667, 0.2611], ["H", 0.6667, 0.1667, 0.2611], ["H", 0.8333, 0.5, 0.2611], ["H", 0.0, 0.8333, 0.2611], ["H", 1.0, 0.3333, 0.2611], ["O", 0.49, 0.1535, 0.9144], ["O", 0.2221, 0.7423, 0.819], ["O", 0.6769, 0.0753, 0.8175], ["Ta", 0.5083, 0.8358, 0.7418], ["Si", 0.8569, 0.1682, 0.8197], ["Ta", 0.6492, 0.8699, 0.8064], ["O", 0.534, 0.2488, 0.79], ["O", 0.7957, 0.7943, 0.8033], ["Si", 0.1074, 0.4389, 0.6681], ["O", 0.2233, 0.8663, 0.7714], ["O", 0.0829, 0.5283, 0.7702], ["O", 0.9207, 0.2805, 0.7949], ["Si", 0.6862, 0.6803, 0.6622], ["Si", 0.2334, 0.0099, 0.8385], ["N", 0.0801, 0.9202, 0.8222], ["O", 0.7168, 0.6478, 0.9138], ["O", 0.1292, 0.3214, 0.648], ["Ta", 0.5922, 0.1976, 0.8221], ["O", 0.6671, 0.5717, 0.7758], ["O", 0.3363, 0.1299, 0.9587], ["O", 0.5363, 0.2049, 0.86], ["O", 0.4152, 0.4402, 0.8364], ["O", 0.132, 0.8905, 0.7078], ["N", 0.5488, 0.5139, 0.6528], ["Si", 0.3787, 0.5495, 0.8214], ["O", 0.5774, 0.2592, 0.7282], ["O", 0.7907, 0.9412, 0.9135], ["Si", 0.8188, 0.9876, 0.9477], ["Si", 0.5752, 0.1221, 0.6678], ["Si", 0.8517, 0.2069, 0.6746], ["O", 0.82, 0.708, 0.6441], ["O", 0.9067, 0.0969, 0.6735], ["O", 0.863, 0.0262, 0.8134], ["Ta", 0.7882, 0.5375, 0.9277], ["N", 0.2013, 0.3702, 0.9581], ["O", 0.682, 0.8705, 0.9634], ["Si", 0.3258, 0.3117, 0.8583], ["Ta", 0.9189, 0.9018, 0.8377], ["Si", 0.3194, 0.8674, 0.7984], ["N", 0.4784, 0.7801, 0.6978], ["O", 0.6893, 0.3997, 0.8986], ["O", 0.9838, 0.2273, 0.9058], ["Ta", 0.9306, 0.4681, 0.7965], ["O", 0.1749, 0.3652, 0.7455], ["Si", 0.8255, 0.6692, 0.7155], ["O", 0.3827, 0.3379, 0.7046], ["O", 0.1703, 0.6894, 0.8749], ["N", 0.3292, 0.6489, 0.742], ["O", 0.5034, 0.6754, 0.9049], ["O", 0.4889, 0.5223, 0.9589], ["N", 0.3056, 0.2186, 0.6488], ["O", 0.1299, 0.8582, 0.9653], ["O", 0.7021, 0.1547, 0.6901], ["Ta", 0.1003, 0.1429, 0.6668], ["O", 0.3051, 0.5932, 0.8462], ["O", 0.5043, 0.0205, 0.9609], ["O", 0.784, 0.4042, 0.7685], ["Si", 0.0186, 0.2027, 0.8733], ["O", 0.7376, 0.7256, 0.6955], ["O", 0.2802, 0.494, 0.7933], ["O", 0.4431, 0.1083, 0.6873], ["O", 0.8341, 0.7604, 0.8666], ["O", 0.3139, 0.0937, 0.7368], ["Ta", 0.0584, 0.3676, 0.9362], ["O", 0.0355, 0.9863, 0.645], ["Si", 0.2162, 0.5101, 0.7629], ["Ta", 0.1459, 0.8098, 0.9001], ["Ta", 0.1185, 0.9206, 0.7476], ["Si", 0.099, 0.763, 0.6847], ["O", 0.8632, 0.6998, 0.9605], ["O", 0.6724, 0.8529, 0.8523], ["O", 0.8274, 0.2397, 0.6416], ["O", 0.1917, 0.6995, 0.6976], ["O", 0.1137, 0.079, 0.7608], ["O", 0.4213, 0.3273, 0.8867], ["Ta", 0.6921, 0.7792, 0.8898], ["Ta", 0.3733, 0.565, 0.9367], ["O", 0.029, 0.8807, 0.9159], ["O", 0.3576, 0.6846, 0.9611], ["O", 0.3651, 0.0053, 0.8198], ["O", 0.9358, 0.6578, 0.6935], ["O", 0.1402, 0.8115, 0.6518], ["O", 0.4602, 0.8622, 0.79], ["Si", 0.1784, 0.6262, 0.8441], ["O", 0.0321, 0.5026, 0.8332], ["O", 0.4141, 0.3519, 0.7603], ["O", 0.8701, 0.1482, 0.9586], ["O", 0.6386, 0.7979, 0.6494], ["O", 0.9908, 0.0482, 0.866], ["O", 0.1322, 0.1358, 0.7051], ["O", 0.9755, 0.3478, 0.6893], ["O", 0.1983, 0.511, 0.9142], ["Si", 0.3064, 0.6544, 0.705], ["O", 0.9154, 0.6374, 0.7982], ["O", 0.073, 0.5257, 0.6456], ["O", 0.9801, 0.4509, 0.9599], ["O", 0.2206, 0.951, 0.8713], ["O", 0.7621, 0.3505, 0.8246], ["O", 0.5953, 0.2626, 0.6492], ["Si", 0.4535, 0.1036, 0.7235], ["O", 0.524, 0.6809, 0.8108], ["Ta", 0.4647, 0.3274, 0.6709], ["Si", 0.502, 0.8196, 0.6619], ["Si", 0.4047, 0.0522, 0.941], ["O", 0.9151, 0.2248, 0.8516], ["O", 0.3681, 0.6976, 0.6456], ["Si", 0.8257, 0.6943, 0.7808], ["O", 0.7022, 0.4157, 0.9595], ["O", 0.6728, 0.883, 0.7653], ["O", 0.2905, 0.1751, 0.8398], ["O", 0.1841, 0.3096, 0.8676], ["O", 0.2447, 0.5052, 0.6885], ["O", 0.7025, 0.5143, 0.7231], ["O", 0.3, 0.9005, 0.9238], ["Si", 0.5345, 0.2735, 0.8909], ["Si", 0.9979, 0.85, 0.9499], ["N", 0.4858, 0.9829, 0.7361], ["Ta", 0.2526, 0.2488, 0.7392], ["Ta", 0.6148, 0.3963, 0.7573], ["O", 0.957, 0.9703, 0.9609], ["N", 0.9105, 0.766, 0.7474], ["O", 0.9758, 0.627, 0.9153], ["N", 0.5334, 0.9786, 0.6483]]}, "definitions": "The barrier for holes is the channel's valence edge less the insulator's, and that for electrons is the insulator's conduction edge less the channel's. By our own rule, the glass's valence edge passes over one filled level for every 20 anions, which in oxides usually puts it 0.2 to 0.7 eV under the highest, and with nitrogen can put it further. Its conduction edge passes over up to as many empty levels that are spread over fewer than ten atoms.", "run_times": ["r²SCAN and HSE06 on the channel's crystal (4 atoms): 11 s on 16 vCPUs (Intel Xeon).", "melt, quench and vibrations of the glass with PET-MAD, 6 runs (108 atoms): 1,920 to 2,164 s each on 4 vCPUs (AMD EPYC).", "r²SCAN relaxation of the glass in the DFT code, 6 runs (108 atoms): 183 to 544 s each on 16 vCPUs (AMD EPYC, Intel Xeon).", "levels of the glass in the DFT code, once with HSE06 and twice with dielectric-dependent PBE0, 6 runs (108 atoms): 189 to 518 s each on 16 vCPUs (AMD EPYC, Intel Xeon).", "melt and quench of the insulator on the channel with PET-MAD, 10 runs (291 atoms): 767 to 2,018 s each on 16 vCPUs (AMD EPYC, Intel Xeon).", "r²SCAN relaxation of the stack in the DFT code, 10 runs (381 atoms): 426 to 1,284 s each on 16 vCPUs (AMD EPYC, Intel Xeon)."]}